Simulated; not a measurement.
{"material": "amorphous Ti₀.₉Ba₀.₁O₁.₉ on GaN", "family": "amorphous insulators on GaN and silicon carbide", "design": {"channel": "GaN", "host": "Ti", "guest": "Ba", "share": 0.1, "nitrogen": 0}, "what": "one periodic stack of amorphous Ti₀.₉Ba₀.₁O₁.₉ and GaN(0001), with two interfaces", "formula": "Ba4Ga120Ti34H18N120O81", "method": "Quenched from the melt with the learned potential PET-MAD, and partly relaxed in r²SCAN with the channel's inner planes held. The barriers use this stack's line-up, HSE06 edges for the channel, and dielectric-dependent PBE0 edges for the vibrating glass. The channel is two mirrored halves, whose backs are capped with hydrogen and face each other across a gap.", "check_against_measurements": {"summary": "Barriers for holes were compared with 18 photoemission values from three groups, mostly of simple oxides on GaN. A change of insulator within one group's values was 0.63 eV off, against 1.03 eV for predicting no change, but among the metal oxides alone it was hardly better than predicting no change. Barriers for electrons failed the same check (1.6 eV off, no better than no change), and oxynitrides, the interface's own dipole and the other properties are unchecked.", "properties": {"barrier for holes": {"bar": "missed, with an error in a change of 0.63 eV, where 0.5 was allowed and predicting no change gives 1.03", "least_change_taken_as_resolved": "0.65 eV"}}, "failed": {"barrier for electrons": "an error in a change of 1.63 eV, against a bar of 0.50 and 1.60 for predicting no change"}}, "known_limit": "Against 12 measured cases on GaN and SiC, ten of this method's conduction edges were within about 0.8 eV, as often high as low. MgO's was about 3 eV too low, and that of an oxide of Al and Ti 1.5 eV too high. So a change in the barrier for electrons between insulators was no better than predicting none.", "caveats": ["By our own rule, a cell is partly crystallised if its cations' strongest Bragg peak is over half a perfect crystal's. Glassy ones have 0.15 to 0.4 of it, and some lie between.", "The hybrid's gaps of these glasses can miss those of real films by about 2 eV either way. Silica's is 9.9 eV against a measured 8.9 (Afanas'ev and Stesmans, 2000), and MgO's barriers on GaN are 2.3 eV for holes and 0.1 for electrons, against a measured 1.2 and 2.8 (Supardan and colleagues, 2019)."], "against_photoemission": "This very pair wasn't compared. In the check's TiO₂ on GaN, the insulator's conduction edge over the channel's valence edge is 0.53 eV above one group's measured value, and the barrier for holes is 0.34 eV above one group's measured value. This design may miss by another amount.", "quench_ps": 13.8, "partly_crystallised": false, "strongest_bragg_peak_of_the_cations": 0.225, "barriers_ev": {"electrons": 0.833, "holes": 0.853}, "r2scan_gap_at_one_k_point_ev": 2.429, "largest_force_left_ev_angstrom": 0.033, "structure_from_learned_potential": {"lattice_angstrom": [[9.567, 5.524, 0.0], [-9.567, 5.524, 0.0], [0.0, 0.0, 46.172]], "sites_fractional": [["Ga", 0.0007, 0.4973, 0.6087], ["Ga", 0.1703, 0.8357, 0.6087], ["Ga", 0.992, 0.9968, 0.6088], ["Ga", 0.1647, 0.3296, 0.6079], ["Ga", 0.3301, 0.6648, 0.6063], ["Ga", 0.3333, 0.1641, 0.6053], ["Ga", 0.5004, 0.4982, 0.6078], ["Ga", 0.6595, 0.8245, 0.6053], ["Ga", 0.5135, 0.0011, 0.608], ["Ga", 0.6681, 0.3305, 0.6072], ["Ga", 0.8341, 0.6681, 0.6098], ["Ga", 0.8337, 0.1676, 0.6073], ["N", 0.1626, 0.666, 0.594], ["N", 0.3417, 0.9998, 0.5948], ["N", 0.1613, 0.1611, 0.5939], ["N", 0.3327, 0.4969, 0.5942], ["N", 0.4956, 0.8288, 0.5926], ["N", 0.502, 0.3337, 0.5936], ["N", 0.6665, 0.661, 0.5936], ["N", 0.8266, 0.9966, 0.5935], ["N", 0.6715, 0.1689, 0.592], ["N", 0.8352, 0.5019, 0.5955], ["N", 0.0012, 0.8339, 0.5949], ["N", 0.0016, 0.3322, 0.5935], ["Ga", 0.1655, 0.6665, 0.5517], ["Ga", 0.3348, 0.9993, 0.5519], ["Ga", 0.165, 0.1657, 0.5515], ["Ga", 0.3333, 0.4993, 0.5516], ["Ga", 0.4994, 0.8332, 0.5509], ["Ga", 0.501, 0.3339, 0.5513], ["Ga", 0.667, 0.6655, 0.5513], ["Ga", 0.8328, 0.0001, 0.5514], ["Ga", 0.6674, 0.1668, 0.5508], ["Ga", 0.834, 0.5007, 0.5524], ["Ga", 0.0001, 0.8334, 0.5523], ["Ga", 0.0001, 0.3332, 0.5515], ["N", 0.0, 0.5, 0.5376], ["N", 0.1667, 0.8333, 0.5376], ["N", 0.0, 0.0, 0.5376], ["N", 0.1667, 0.3333, 0.5376], ["N", 0.3333, 0.6667, 0.5376], ["N", 0.3333, 0.1667, 0.5376], ["N", 0.5, 0.5, 0.5376], ["N", 0.6667, 0.8333, 0.5376], ["N", 0.5, 0.0, 0.5376], ["N", 0.6667, 0.3333, 0.5376], ["N", 0.8333, 0.6667, 0.5376], ["N", 0.8333, 0.1667, 0.5376], ["Ga", 0.0, 0.5, 0.4952], ["Ga", 0.1667, 0.8333, 0.4952], ["Ga", 0.0, 0.0, 0.4952], ["Ga", 0.1667, 0.3333, 0.4952], ["Ga", 0.3333, 0.6667, 0.4952], ["Ga", 0.3333, 0.1667, 0.4952], ["Ga", 0.5, 0.5, 0.4952], ["Ga", 0.6667, 0.8333, 0.4952], ["Ga", 0.5, 0.0, 0.4952], ["Ga", 0.6667, 0.3333, 0.4952], ["Ga", 0.8333, 0.6667, 0.4952], ["Ga", 0.8333, 0.1667, 0.4952], ["N", 0.1667, 0.6667, 0.4813], ["N", 0.3333, 1.0, 0.4813], ["N", 0.1667, 0.1667, 0.4813], ["N", 0.3333, 0.5, 0.4813], ["N", 0.5, 0.8333, 0.4813], ["N", 0.5, 0.3333, 0.4813], ["N", 0.6667, 0.6667, 0.4813], ["N", 0.8333, 1.0, 0.4813], ["N", 0.6667, 0.1667, 0.4813], ["N", 0.8333, 0.5, 0.4813], ["N", 0.0, 0.8333, 0.4813], ["N", 1.0, 0.3333, 0.4813], ["Ga", 0.1667, 0.6667, 0.4389], ["Ga", 0.3333, 1.0, 0.4389], ["Ga", 0.1667, 0.1667, 0.4389], ["Ga", 0.3333, 0.5, 0.4389], ["Ga", 0.5, 0.8333, 0.4389], ["Ga", 0.5, 0.3333, 0.4389], ["Ga", 0.6667, 0.6667, 0.4389], ["Ga", 0.8333, 1.0, 0.4389], ["Ga", 0.6667, 0.1667, 0.4389], ["Ga", 0.8333, 0.5, 0.4389], ["Ga", 0.0, 0.8333, 0.4389], ["Ga", 1.0, 0.3333, 0.4389], ["N", 0.0, 0.5, 0.4251], ["N", 0.1667, 0.8333, 0.4251], ["N", 0.0, 0.0, 0.4251], ["N", 0.1667, 0.3333, 0.4251], ["N", 0.3333, 0.6667, 0.4251], ["N", 0.3333, 0.1667, 0.4251], ["N", 0.5, 0.5, 0.4251], ["N", 0.6667, 0.8333, 0.4251], ["N", 0.5, 0.0, 0.4251], ["N", 0.6667, 0.3333, 0.4251], ["N", 0.8333, 0.6667, 0.4251], ["N", 0.8333, 0.1667, 0.4251], ["Ga", 0.0, 0.5, 0.3827], ["Ga", 0.1667, 0.8333, 0.3827], ["Ga", 0.0, 0.0, 0.3827], ["Ga", 0.1667, 0.3333, 0.3827], ["Ga", 0.3333, 0.6667, 0.3827], ["Ga", 0.3333, 0.1667, 0.3827], ["Ga", 0.5, 0.5, 0.3827], ["Ga", 0.6667, 0.8333, 0.3827], ["Ga", 0.5, 0.0, 0.3827], ["Ga", 0.6667, 0.3333, 0.3827], ["Ga", 0.8333, 0.6667, 0.3827], ["Ga", 0.8333, 0.1667, 0.3827], ["N", 0.1667, 0.6667, 0.3688], ["N", 0.3333, 1.0, 0.3688], ["N", 0.1667, 0.1667, 0.3688], ["N", 0.3333, 0.5, 0.3688], ["N", 0.5, 0.8333, 0.3688], ["N", 0.5, 0.3333, 0.3688], ["N", 0.6667, 0.6667, 0.3688], ["N", 0.8333, 1.0, 0.3688], ["N", 0.6667, 0.1667, 0.3688], ["N", 0.8333, 0.5, 0.3688], ["N", 0.0, 0.8333, 0.3688], ["N", 1.0, 0.3333, 0.3688], ["H", 0.3333, 1.0, 0.3467], ["H", 0.1667, 0.1667, 0.3467], ["H", 0.3333, 0.5, 0.3467], ["H", 0.5, 0.8333, 0.3467], ["H", 0.6667, 0.6667, 0.3467], ["H", 0.6667, 0.1667, 0.3467], ["H", 0.8333, 0.5, 0.3467], ["H", 0.0, 0.8333, 0.3467], ["H", 1.0, 0.3333, 0.3467], ["Ga", 0.0023, 0.5035, 0.0011], ["Ga", 0.164, 0.8354, 0.9996], ["Ga", 0.9991, 0.9982, 1.0], ["Ga", 0.1678, 0.3329, 0.0], ["Ga", 0.3295, 0.6685, 0.9981], ["Ga", 0.3363, 0.1691, 0.0004], ["Ga", 0.4989, 0.5012, 0.9998], ["Ga", 0.6666, 0.8365, 0.9993], ["Ga", 0.5022, 0.0035, 0.0002], ["Ga", 0.6695, 0.3329, 0.0019], ["Ga", 0.8262, 0.6602, 0.9993], ["Ga", 0.8341, 0.1662, 0.0008], ["N", 0.1667, 0.6707, 0.0143], ["N", 0.3327, 0.0008, 0.0136], ["N", 0.1668, 0.1651, 0.0139], ["N", 0.3327, 0.5033, 0.0133], ["N", 0.498, 0.8337, 0.0127], ["N", 0.5029, 0.3366, 0.014], ["N", 0.6642, 0.6676, 0.0134], ["N", 0.8337, 0.9996, 0.0143], ["N", 0.6684, 0.166, 0.0153], ["N", 0.8349, 0.5014, 0.0149], ["N", 0.994, 0.8284, 0.0132], ["N", 0.002, 0.335, 0.0132], ["Ga", 0.1673, 0.6677, 0.0561], ["Ga", 0.3332, 1.0, 0.056], ["Ga", 0.1666, 0.1662, 0.0561], ["Ga", 0.3335, 0.5011, 0.0557], ["Ga", 0.4996, 0.8331, 0.0555], ["Ga", 0.5005, 0.3341, 0.0563], ["Ga", 0.6666, 0.6669, 0.0558], ["Ga", 0.8333, 0.9996, 0.0562], ["Ga", 0.6669, 0.1663, 0.0568], ["Ga", 0.8339, 0.5008, 0.0566], ["Ga", 0.9991, 0.8323, 0.0558], ["Ga", 0.0004, 0.3335, 0.056], ["N", 0.0, 0.5, 0.0701], ["N", 0.1667, 0.8333, 0.0701], ["N", 0.0, 0.0, 0.0701], ["N", 0.1667, 0.3333, 0.0701], ["N", 0.3333, 0.6667, 0.0701], ["N", 0.3333, 0.1667, 0.0701], ["N", 0.5, 0.5, 0.0701], ["N", 0.6667, 0.8333, 0.0701], ["N", 0.5, 0.0, 0.0701], ["N", 0.6667, 0.3333, 0.0701], ["N", 0.8333, 0.6667, 0.0701], ["N", 0.8333, 0.1667, 0.0701], ["Ga", 0.0, 0.5, 0.1125], ["Ga", 0.1667, 0.8333, 0.1125], ["Ga", 0.0, 0.0, 0.1125], ["Ga", 0.1667, 0.3333, 0.1125], ["Ga", 0.3333, 0.6667, 0.1125], ["Ga", 0.3333, 0.1667, 0.1125], ["Ga", 0.5, 0.5, 0.1125], ["Ga", 0.6667, 0.8333, 0.1125], ["Ga", 0.5, 0.0, 0.1125], ["Ga", 0.6667, 0.3333, 0.1125], ["Ga", 0.8333, 0.6667, 0.1125], ["Ga", 0.8333, 0.1667, 0.1125], ["N", 0.1667, 0.6667, 0.1264], ["N", 0.3333, 1.0, 0.1264], ["N", 0.1667, 0.1667, 0.1264], ["N", 0.3333, 0.5, 0.1264], ["N", 0.5, 0.8333, 0.1264], ["N", 0.5, 0.3333, 0.1264], ["N", 0.6667, 0.6667, 0.1264], ["N", 0.8333, 1.0, 0.1264], ["N", 0.6667, 0.1667, 0.1264], ["N", 0.8333, 0.5, 0.1264], ["N", 0.0, 0.8333, 0.1264], ["N", 1.0, 0.3333, 0.1264], ["Ga", 0.1667, 0.6667, 0.1688], ["Ga", 0.3333, 1.0, 0.1688], ["Ga", 0.1667, 0.1667, 0.1688], ["Ga", 0.3333, 0.5, 0.1688], ["Ga", 0.5, 0.8333, 0.1688], ["Ga", 0.5, 0.3333, 0.1688], ["Ga", 0.6667, 0.6667, 0.1688], ["Ga", 0.8333, 1.0, 0.1688], ["Ga", 0.6667, 0.1667, 0.1688], ["Ga", 0.8333, 0.5, 0.1688], ["Ga", 0.0, 0.8333, 0.1688], ["Ga", 1.0, 0.3333, 0.1688], ["N", 0.0, 0.5, 0.1826], ["N", 0.1667, 0.8333, 0.1826], ["N", 0.0, 0.0, 0.1826], ["N", 0.1667, 0.3333, 0.1826], ["N", 0.3333, 0.6667, 0.1826], ["N", 0.3333, 0.1667, 0.1826], ["N", 0.5, 0.5, 0.1826], ["N", 0.6667, 0.8333, 0.1826], ["N", 0.5, 0.0, 0.1826], ["N", 0.6667, 0.3333, 0.1826], ["N", 0.8333, 0.6667, 0.1826], ["N", 0.8333, 0.1667, 0.1826], ["Ga", 0.0, 0.5, 0.225], ["Ga", 0.1667, 0.8333, 0.225], ["Ga", 0.0, 0.0, 0.225], ["Ga", 0.1667, 0.3333, 0.225], ["Ga", 0.3333, 0.6667, 0.225], ["Ga", 0.3333, 0.1667, 0.225], ["Ga", 0.5, 0.5, 0.225], ["Ga", 0.6667, 0.8333, 0.225], ["Ga", 0.5, 0.0, 0.225], ["Ga", 0.6667, 0.3333, 0.225], ["Ga", 0.8333, 0.6667, 0.225], ["Ga", 0.8333, 0.1667, 0.225], ["N", 0.1667, 0.6667, 0.2389], ["N", 0.3333, 1.0, 0.2389], ["N", 0.1667, 0.1667, 0.2389], ["N", 0.3333, 0.5, 0.2389], ["N", 0.5, 0.8333, 0.2389], ["N", 0.5, 0.3333, 0.2389], ["N", 0.6667, 0.6667, 0.2389], ["N", 0.8333, 1.0, 0.2389], ["N", 0.6667, 0.1667, 0.2389], ["N", 0.8333, 0.5, 0.2389], ["N", 0.0, 0.8333, 0.2389], ["N", 1.0, 0.3333, 0.2389], ["H", 0.3333, 1.0, 0.261], ["H", 0.1667, 0.1667, 0.261], ["H", 0.3333, 0.5, 0.261], ["H", 0.5, 0.8333, 0.261], ["H", 0.6667, 0.6667, 0.261], ["H", 0.6667, 0.1667, 0.261], ["H", 0.8333, 0.5, 0.261], ["H", 0.0, 0.8333, 0.261], ["H", 1.0, 0.3333, 0.261], ["O", 0.8251, 0.6861, 0.6499], ["O", 0.9772, 0.3519, 0.7516], ["O", 0.5193, 0.0464, 0.9611], ["O", 0.9962, 0.0815, 0.9078], ["O", 0.9354, 0.7313, 0.7074], ["O", 0.3103, 0.3417, 0.8038], ["O", 0.1363, 0.6217, 0.8984], ["O", 0.7178, 0.3356, 0.9636], ["O", 0.3116, 0.6671, 0.8196], ["Ti", 0.0298, 0.7042, 0.8806], ["Ti", 0.8802, 0.5518, 0.8296], ["O", 0.292, 0.5016, 0.7489], ["O", 0.9648, 0.0756, 0.7943], ["O", 0.9848, 0.6942, 0.9231], ["O", 0.532, 0.1562, 0.9137], ["Ba", 0.664, 0.1833, 0.8655], ["O", 0.526, 0.1801, 0.8196], ["Ti", 0.1916, 0.7264, 0.8059], ["Ti", 0.2264, 0.9185, 0.7594], ["O", 0.6872, 0.0309, 0.6935], ["O", 0.3307, 0.2609, 0.7007], ["O", 0.0974, 0.8278, 0.7892], ["Ba", 0.7622, 0.8256, 0.8672], ["Ti", 0.9871, 0.9229, 0.7895], ["Ti", 0.9243, 0.8383, 0.674], ["O", 0.5828, 0.6394, 0.9061], ["O", 0.8136, 0.7535, 0.7632], ["O", 0.2771, 0.7902, 0.6983], ["O", 0.0771, 0.6836, 0.842], ["Ti", 0.0327, 0.8915, 0.9287], ["O", 0.2966, 0.03, 0.7244], ["Ti", 0.1863, 0.1374, 0.8851], ["O", 0.5749, 0.9158, 0.8547], ["O", 0.3105, 0.1173, 0.8619], ["Ti", 0.8567, 0.0167, 0.9334], ["O", 0.6464, 0.5821, 0.7063], ["O", 0.1946, 0.2486, 0.751], ["O", 0.7334, 0.0626, 0.9129], ["Ti", 0.6053, 0.6566, 0.6753], ["O", 0.2741, 0.7827, 0.7672], ["O", 0.5659, 0.9647, 0.7917], ["O", 0.3256, 0.8983, 0.8267], ["Ti", 0.3268, 0.3213, 0.6641], ["O", 0.6698, 0.2927, 0.6456], ["O", 0.99, 0.9876, 0.9603], ["Ti", 0.695, 0.6687, 0.7964], ["O", 0.721, 0.5334, 0.8121], ["O", 0.8089, 0.3517, 0.9153], ["O", 0.0446, 0.8764, 0.8844], ["Ti", 0.3799, 0.0395, 0.9338], ["O", 0.1638, 0.8545, 0.9593], ["Ba", 0.2102, 0.4824, 0.8632], ["O", 0.1965, 0.3263, 0.9608], ["O", 0.2927, 0.6733, 0.9592], ["Ti", 0.9975, 0.3314, 0.6715], ["O", 0.8283, 0.1466, 0.961], ["Ti", 0.3311, 0.0639, 0.8246], ["Ti", 0.7741, 0.3088, 0.7343], ["Ti", 0.1277, 0.3595, 0.7331], ["O", 0.64, 0.3035, 0.7032], ["O", 0.467, 0.3153, 0.7505], ["O", 0.1156, 0.2011, 0.8543], ["O", 0.8665, 0.8077, 0.817], ["Ti", 0.7428, 0.9776, 0.6633], ["O", 0.1618, 0.0542, 0.8123], ["Ti", 0.1456, 0.1077, 0.7204], ["O", 0.5982, 0.0154, 0.6438], ["O", 0.006, 0.5302, 0.9609], ["O", 0.7757, 0.6073, 0.9595], ["O", 0.8644, 0.1708, 0.6482], ["Ti", 0.5673, 0.1254, 0.7841], ["O", 0.2915, 0.3108, 0.903], ["Ti", 0.3759, 0.4034, 0.7676], ["O", 0.1111, 0.9801, 0.6882], ["Ti", 0.8508, 0.4936, 0.9413], ["O", 0.9345, 0.9729, 0.6473], ["O", 0.5975, 0.7433, 0.8164], ["O", 0.1717, 0.3265, 0.6491], ["O", 0.186, 0.8613, 0.6482], ["O", 0.367, 0.1983, 0.9604], ["Ti", 0.643, 0.172, 0.6732], ["O", 0.1544, 0.4671, 0.6971], ["Ba", 0.4961, 0.7705, 0.7467], ["O", 0.8506, 0.5881, 0.8682], ["Ti", 0.1876, 0.7104, 0.9353], ["O", 0.3239, 0.8718, 0.9176], ["O", 0.3629, 0.0574, 0.78], ["Ti", 0.4685, 0.2118, 0.721], ["O", 0.0744, 0.9729, 0.7498], ["Ti", 0.6571, 0.677, 0.9394], ["O", 0.0046, 0.4598, 0.6479], ["O", 0.0527, 0.1964, 0.7061], ["Ti", 0.2644, 0.9405, 0.6824], ["Ti", 0.3378, 0.3337, 0.9424], ["O", 0.7571, 0.2612, 0.7789], ["O", 0.8585, 0.3007, 0.698], ["Ti", 0.4961, 0.8346, 0.823], ["Ti", 0.1245, 0.2057, 0.8142], ["O", 0.5781, 0.1432, 0.7426], ["O", 0.3065, 0.6607, 0.6454], ["O", 0.2128, 0.0463, 0.9197], ["O", 0.6311, 0.7938, 0.645], ["O", 0.0082, 0.5616, 0.7947], ["O", 0.3287, 0.1902, 0.6443], ["O", 0.6691, 0.8318, 0.9593], ["O", 0.8536, 0.3789, 0.8312], ["O", 0.8077, 0.4798, 0.7422], ["O", 0.8342, 0.8314, 0.9218], ["Ti", 0.6955, 0.1774, 0.937], ["Ti", 0.2885, 0.6454, 0.6824], ["O", 0.068, 0.3462, 0.8117], ["O", 0.7706, 0.841, 0.6894], ["O", 0.4896, 0.4909, 0.65], ["O", 0.448, 0.0825, 0.6802], ["Ti", 0.9441, 0.3754, 0.7933], ["Ti", 0.7974, 0.6357, 0.7309], ["O", 0.5418, 0.5734, 0.7713], ["O", 0.4598, 0.6642, 0.693], ["O", 0.489, 0.5004, 0.9586]]}, "structure_after_r2scan": {"lattice_angstrom": [[9.567, 5.524, 0.0], [-9.567, 5.524, 0.0], [0.0, 0.0, 46.172]], "sites_fractional": [["Ga", 0.0004, 0.498, 0.6087], ["Ga", 0.1707, 0.8369, 0.6085], ["Ga", 0.9913, 0.9969, 0.6091], ["Ga", 0.1644, 0.3301, 0.6079], ["Ga", 0.3298, 0.6653, 0.6067], ["Ga", 0.3326, 0.1651, 0.6057], ["Ga", 0.4997, 0.4986, 0.6084], ["Ga", 0.6589, 0.8247, 0.6055], ["Ga", 0.5123, 0.0013, 0.6081], ["Ga", 0.6676, 0.3305, 0.6073], ["Ga", 0.8348, 0.6685, 0.6096], ["Ga", 0.8336, 0.168, 0.6073], ["N", 0.1628, 0.6666, 0.5941], ["N", 0.3416, 0.0015, 0.5946], ["N", 0.1608, 0.1616, 0.594], ["N", 0.3327, 0.4976, 0.5944], ["N", 0.4953, 0.8292, 0.5927], ["N", 0.5016, 0.3345, 0.5939], ["N", 0.6661, 0.6612, 0.5939], ["N", 0.8262, 0.9968, 0.5936], ["N", 0.6712, 0.1689, 0.5921], ["N", 0.8348, 0.5017, 0.5954], ["N", 0.0014, 0.835, 0.5949], ["N", 0.0013, 0.3328, 0.5936], ["Ga", 0.1656, 0.6667, 0.5518], ["Ga", 0.3349, 0.9998, 0.5519], ["Ga", 0.1649, 0.1657, 0.5517], ["Ga", 0.3334, 0.4995, 0.5518], ["Ga", 0.4992, 0.8332, 0.551], ["Ga", 0.5009, 0.3342, 0.5516], ["Ga", 0.6668, 0.6654, 0.5515], ["Ga", 0.8327, 0.0001, 0.5515], ["Ga", 0.6673, 0.1668, 0.5509], ["Ga", 0.8339, 0.5007, 0.5524], ["Ga", 0.0001, 0.8337, 0.5523], ["Ga", 0.0001, 0.3333, 0.5515], ["N", 0.0, 0.5, 0.5376], ["N", 0.1667, 0.8333, 0.5376], ["N", 0.0, 0.0, 0.5376], ["N", 0.1667, 0.3333, 0.5376], ["N", 0.3333, 0.6667, 0.5376], ["N", 0.3333, 0.1667, 0.5376], ["N", 0.5, 0.5, 0.5376], ["N", 0.6667, 0.8333, 0.5376], ["N", 0.5, 0.0, 0.5376], ["N", 0.6667, 0.3333, 0.5376], ["N", 0.8333, 0.6667, 0.5376], ["N", 0.8333, 0.1667, 0.5376], ["Ga", 0.0, 0.5, 0.4952], ["Ga", 0.1667, 0.8333, 0.4952], ["Ga", 0.0, 0.0, 0.4952], ["Ga", 0.1667, 0.3333, 0.4952], ["Ga", 0.3333, 0.6667, 0.4952], ["Ga", 0.3333, 0.1667, 0.4952], ["Ga", 0.5, 0.5, 0.4952], ["Ga", 0.6667, 0.8333, 0.4952], ["Ga", 0.5, 0.0, 0.4952], ["Ga", 0.6667, 0.3333, 0.4952], ["Ga", 0.8333, 0.6667, 0.4952], ["Ga", 0.8333, 0.1667, 0.4952], ["N", 0.1667, 0.6667, 0.4813], ["N", 0.3333, 1.0, 0.4813], ["N", 0.1667, 0.1667, 0.4813], ["N", 0.3333, 0.5, 0.4813], ["N", 0.5, 0.8333, 0.4813], ["N", 0.5, 0.3333, 0.4813], ["N", 0.6667, 0.6667, 0.4813], ["N", 0.8333, 1.0, 0.4813], ["N", 0.6667, 0.1667, 0.4813], ["N", 0.8333, 0.5, 0.4813], ["N", 0.0, 0.8333, 0.4813], ["N", 1.0, 0.3333, 0.4813], ["Ga", 0.1667, 0.6667, 0.4389], ["Ga", 0.3333, 1.0, 0.4389], ["Ga", 0.1667, 0.1667, 0.4389], ["Ga", 0.3333, 0.5, 0.4389], ["Ga", 0.5, 0.8333, 0.4389], ["Ga", 0.5, 0.3333, 0.4389], ["Ga", 0.6667, 0.6667, 0.4389], ["Ga", 0.8333, 1.0, 0.4389], ["Ga", 0.6667, 0.1667, 0.4389], ["Ga", 0.8333, 0.5, 0.4389], ["Ga", 0.0, 0.8333, 0.4389], ["Ga", 1.0, 0.3333, 0.4389], ["N", 0.0, 0.5, 0.4251], ["N", 0.1667, 0.8333, 0.4251], ["N", 0.0, 0.0, 0.4251], ["N", 0.1667, 0.3333, 0.4251], ["N", 0.3333, 0.6667, 0.4251], ["N", 0.3333, 0.1667, 0.4251], ["N", 0.5, 0.5, 0.4251], ["N", 0.6667, 0.8333, 0.4251], ["N", 0.5, 0.0, 0.4251], ["N", 0.6667, 0.3333, 0.4251], ["N", 0.8333, 0.6667, 0.4251], ["N", 0.8333, 0.1667, 0.4251], ["Ga", 0.0, 0.5, 0.3827], ["Ga", 0.1667, 0.8333, 0.3827], ["Ga", 0.0, 0.0, 0.3827], ["Ga", 0.1667, 0.3333, 0.3827], ["Ga", 0.3333, 0.6667, 0.3827], ["Ga", 0.3333, 0.1667, 0.3827], ["Ga", 0.5, 0.5, 0.3827], ["Ga", 0.6667, 0.8333, 0.3827], ["Ga", 0.5, 0.0, 0.3827], ["Ga", 0.6667, 0.3333, 0.3827], ["Ga", 0.8333, 0.6667, 0.3827], ["Ga", 0.8333, 0.1667, 0.3827], ["N", 0.1667, 0.6667, 0.3688], ["N", 0.3333, 1.0, 0.3688], ["N", 0.1667, 0.1667, 0.3688], ["N", 0.3333, 0.5, 0.3688], ["N", 0.5, 0.8333, 0.3688], ["N", 0.5, 0.3333, 0.3688], ["N", 0.6667, 0.6667, 0.3688], ["N", 0.8333, 1.0, 0.3688], ["N", 0.6667, 0.1667, 0.3688], ["N", 0.8333, 0.5, 0.3688], ["N", 0.0, 0.8333, 0.3688], ["N", 1.0, 0.3333, 0.3688], ["H", 0.3333, 1.0, 0.3467], ["H", 0.1667, 0.1667, 0.3467], ["H", 0.3333, 0.5, 0.3467], ["H", 0.5, 0.8333, 0.3467], ["H", 0.6667, 0.6667, 0.3467], ["H", 0.6667, 0.1667, 0.3467], ["H", 0.8333, 0.5, 0.3467], ["H", 0.0, 0.8333, 0.3467], ["H", 1.0, 0.3333, 0.3467], ["Ga", 0.0032, 0.5042, 0.001], ["Ga", 0.1653, 0.8358, 0.9995], ["Ga", 0.9998, 0.9983, 0.0001], ["Ga", 0.169, 0.3333, 0.9999], ["Ga", 0.33, 0.6686, 0.998], ["Ga", 0.3372, 0.1698, 0.0004], ["Ga", 0.4995, 0.5015, 0.9997], ["Ga", 0.6674, 0.8369, 0.9992], ["Ga", 0.503, 0.0043, 0.0002], ["Ga", 0.6708, 0.3336, 0.0017], ["Ga", 0.827, 0.6606, 0.9992], ["Ga", 0.8346, 0.1661, 0.0008], ["N", 0.1678, 0.6712, 0.0142], ["N", 0.3338, 0.0017, 0.0136], ["N", 0.1678, 0.1656, 0.0138], ["N", 0.3336, 0.5036, 0.0132], ["N", 0.4989, 0.8342, 0.0126], ["N", 0.5042, 0.3374, 0.0139], ["N", 0.6651, 0.6681, 0.0133], ["N", 0.8344, 0.9998, 0.0143], ["N", 0.6694, 0.1669, 0.0152], ["N", 0.8359, 0.502, 0.0148], ["N", 0.9952, 0.8287, 0.0131], ["N", 0.0029, 0.3355, 0.013], ["Ga", 0.1674, 0.6677, 0.0561], ["Ga", 0.3333, 0.0001, 0.056], ["Ga", 0.1667, 0.1664, 0.0561], ["Ga", 0.3335, 0.5011, 0.0557], ["Ga", 0.4996, 0.8331, 0.0554], ["Ga", 0.5007, 0.3342, 0.0562], ["Ga", 0.6667, 0.667, 0.0558], ["Ga", 0.8333, 0.9996, 0.0562], ["Ga", 0.667, 0.1664, 0.0567], ["Ga", 0.834, 0.5009, 0.0566], ["Ga", 0.9991, 0.8322, 0.0557], ["Ga", 0.0005, 0.3336, 0.0559], ["N", 0.0, 0.5, 0.0701], ["N", 0.1667, 0.8333, 0.0701], ["N", 0.0, 0.0, 0.0701], ["N", 0.1667, 0.3333, 0.0701], ["N", 0.3333, 0.6667, 0.0701], ["N", 0.3333, 0.1667, 0.0701], ["N", 0.5, 0.5, 0.0701], ["N", 0.6667, 0.8333, 0.0701], ["N", 0.5, 0.0, 0.0701], ["N", 0.6667, 0.3333, 0.0701], ["N", 0.8333, 0.6667, 0.0701], ["N", 0.8333, 0.1667, 0.0701], ["Ga", 0.0, 0.5, 0.1125], ["Ga", 0.1667, 0.8333, 0.1125], ["Ga", 0.0, 0.0, 0.1125], ["Ga", 0.1667, 0.3333, 0.1125], ["Ga", 0.3333, 0.6667, 0.1125], ["Ga", 0.3333, 0.1667, 0.1125], ["Ga", 0.5, 0.5, 0.1125], ["Ga", 0.6667, 0.8333, 0.1125], ["Ga", 0.5, 0.0, 0.1125], ["Ga", 0.6667, 0.3333, 0.1125], ["Ga", 0.8333, 0.6667, 0.1125], ["Ga", 0.8333, 0.1667, 0.1125], ["N", 0.1667, 0.6667, 0.1264], ["N", 0.3333, 1.0, 0.1264], ["N", 0.1667, 0.1667, 0.1264], ["N", 0.3333, 0.5, 0.1264], ["N", 0.5, 0.8333, 0.1264], ["N", 0.5, 0.3333, 0.1264], ["N", 0.6667, 0.6667, 0.1264], ["N", 0.8333, 1.0, 0.1264], ["N", 0.6667, 0.1667, 0.1264], ["N", 0.8333, 0.5, 0.1264], ["N", 0.0, 0.8333, 0.1264], ["N", 1.0, 0.3333, 0.1264], ["Ga", 0.1667, 0.6667, 0.1688], ["Ga", 0.3333, 1.0, 0.1688], ["Ga", 0.1667, 0.1667, 0.1688], ["Ga", 0.3333, 0.5, 0.1688], ["Ga", 0.5, 0.8333, 0.1688], ["Ga", 0.5, 0.3333, 0.1688], ["Ga", 0.6667, 0.6667, 0.1688], ["Ga", 0.8333, 1.0, 0.1688], ["Ga", 0.6667, 0.1667, 0.1688], ["Ga", 0.8333, 0.5, 0.1688], ["Ga", 0.0, 0.8333, 0.1688], ["Ga", 1.0, 0.3333, 0.1688], ["N", 0.0, 0.5, 0.1826], ["N", 0.1667, 0.8333, 0.1826], ["N", 0.0, 0.0, 0.1826], ["N", 0.1667, 0.3333, 0.1826], ["N", 0.3333, 0.6667, 0.1826], ["N", 0.3333, 0.1667, 0.1826], ["N", 0.5, 0.5, 0.1826], ["N", 0.6667, 0.8333, 0.1826], ["N", 0.5, 0.0, 0.1826], ["N", 0.6667, 0.3333, 0.1826], ["N", 0.8333, 0.6667, 0.1826], ["N", 0.8333, 0.1667, 0.1826], ["Ga", 0.0, 0.5, 0.225], ["Ga", 0.1667, 0.8333, 0.225], ["Ga", 0.0, 0.0, 0.225], ["Ga", 0.1667, 0.3333, 0.225], ["Ga", 0.3333, 0.6667, 0.225], ["Ga", 0.3333, 0.1667, 0.225], ["Ga", 0.5, 0.5, 0.225], ["Ga", 0.6667, 0.8333, 0.225], ["Ga", 0.5, 0.0, 0.225], ["Ga", 0.6667, 0.3333, 0.225], ["Ga", 0.8333, 0.6667, 0.225], ["Ga", 0.8333, 0.1667, 0.225], ["N", 0.1667, 0.6667, 0.2389], ["N", 0.3333, 1.0, 0.2389], ["N", 0.1667, 0.1667, 0.2389], ["N", 0.3333, 0.5, 0.2389], ["N", 0.5, 0.8333, 0.2389], ["N", 0.5, 0.3333, 0.2389], ["N", 0.6667, 0.6667, 0.2389], ["N", 0.8333, 1.0, 0.2389], ["N", 0.6667, 0.1667, 0.2389], ["N", 0.8333, 0.5, 0.2389], ["N", 0.0, 0.8333, 0.2389], ["N", 1.0, 0.3333, 0.2389], ["H", 0.3333, 1.0, 0.261], ["H", 0.1667, 0.1667, 0.261], ["H", 0.3333, 0.5, 0.261], ["H", 0.5, 0.8333, 0.261], ["H", 0.6667, 0.6667, 0.261], ["H", 0.6667, 0.1667, 0.261], ["H", 0.8333, 0.5, 0.261], ["H", 0.0, 0.8333, 0.261], ["H", 1.0, 0.3333, 0.261], ["O", 0.8315, 0.6893, 0.6494], ["O", 0.9776, 0.3537, 0.7519], ["O", 0.5203, 0.0463, 0.9612], ["O", 0.9973, 0.0737, 0.9085], ["O", 0.9276, 0.7287, 0.7075], ["O", 0.3054, 0.3364, 0.8042], ["O", 0.1335, 0.62, 0.8987], ["O", 0.7198, 0.3366, 0.9634], ["O", 0.3162, 0.6682, 0.8202], ["Ti", 0.0304, 0.7047, 0.8805], ["Ti", 0.8799, 0.5586, 0.8291], ["O", 0.2922, 0.4964, 0.7485], ["O", 0.9566, 0.062, 0.7964], ["O", 0.9857, 0.6971, 0.9233], ["O", 0.5339, 0.1556, 0.9141], ["Ba", 0.6672, 0.1873, 0.8658], ["O", 0.5261, 0.1802, 0.8198], ["Ti", 0.1944, 0.7254, 0.8062], ["Ti", 0.228, 0.9161, 0.7594], ["O", 0.6889, 0.0346, 0.6936], ["O", 0.3276, 0.2606, 0.701], ["O", 0.1034, 0.8279, 0.7898], ["Ba", 0.7684, 0.8277, 0.8667], ["Ti", 0.9868, 0.9155, 0.7898], ["Ti", 0.9207, 0.8373, 0.6742], ["O", 0.5845, 0.6365, 0.9058], ["O", 0.8098, 0.75, 0.7637], ["O", 0.2681, 0.7896, 0.6986], ["O", 0.0808, 0.6844, 0.8425], ["Ti", 0.032, 0.8938, 0.9285], ["O", 0.2944, 0.0316, 0.7248], ["Ti", 0.1848, 0.1337, 0.8855], ["O", 0.5817, 0.92, 0.8548], ["O", 0.3085, 0.1139, 0.862], ["Ti", 0.8519, 0.0125, 0.9337], ["O", 0.6385, 0.5835, 0.707], ["O", 0.1879, 0.2421, 0.7518], ["O", 0.7363, 0.0631, 0.9129], ["Ti", 0.5971, 0.659, 0.6761], ["O", 0.2774, 0.782, 0.7674], ["O", 0.5674, 0.9651, 0.7917], ["O", 0.3303, 0.8988, 0.8268], ["Ti", 0.3216, 0.3219, 0.6648], ["O", 0.6685, 0.2947, 0.6458], ["O", 0.9881, 0.9841, 0.9605], ["Ti", 0.6932, 0.6626, 0.797], ["O", 0.7125, 0.5222, 0.8121], ["O", 0.8106, 0.3524, 0.9153], ["O", 0.0454, 0.8779, 0.8842], ["Ti", 0.3793, 0.0372, 0.9339], ["O", 0.1679, 0.8555, 0.9594], ["Ba", 0.2095, 0.481, 0.8634], ["O", 0.1973, 0.3263, 0.9606], ["O", 0.2947, 0.6726, 0.959], ["Ti", 0.9964, 0.3343, 0.6712], ["O", 0.826, 0.1442, 0.9611], ["Ti", 0.3321, 0.0629, 0.8247], ["Ti", 0.7738, 0.3096, 0.7344], ["Ti", 0.125, 0.3563, 0.7333], ["O", 0.6407, 0.3045, 0.7033], ["O", 0.4644, 0.3135, 0.7506], ["O", 0.1126, 0.1974, 0.8548], ["O", 0.872, 0.7888, 0.8175], ["Ti", 0.741, 0.9786, 0.6633], ["O", 0.1608, 0.0511, 0.8124], ["Ti", 0.1447, 0.1064, 0.7213], ["O", 0.5941, 0.0157, 0.6441], ["O", 0.0077, 0.532, 0.9608], ["O", 0.7762, 0.6069, 0.9595], ["O", 0.8612, 0.1728, 0.6482], ["Ti", 0.568, 0.1261, 0.7844], ["O", 0.2921, 0.3083, 0.9031], ["Ti", 0.3728, 0.3988, 0.7681], ["O", 0.1078, 0.9774, 0.6884], ["Ti", 0.8532, 0.4957, 0.9409], ["O", 0.9318, 0.9738, 0.6474], ["O", 0.604, 0.7472, 0.8167], ["O", 0.1672, 0.3263, 0.6489], ["O", 0.1917, 0.867, 0.6477], ["O", 0.3674, 0.1989, 0.9605], ["Ti", 0.6423, 0.173, 0.6731], ["O", 0.1532, 0.4659, 0.6972], ["Ba", 0.4988, 0.7668, 0.748], ["O", 0.8512, 0.5921, 0.8679], ["Ti", 0.1882, 0.7105, 0.9355], ["O", 0.3252, 0.8711, 0.9173], ["O", 0.3635, 0.0557, 0.7802], ["Ti", 0.4681, 0.2113, 0.7209], ["O", 0.0722, 0.9671, 0.7504], ["Ti", 0.6576, 0.6763, 0.9391], ["O", 0.004, 0.4639, 0.648], ["O", 0.0537, 0.1959, 0.7062], ["Ti", 0.2622, 0.9422, 0.6824], ["Ti", 0.3392, 0.334, 0.9423], ["O", 0.7576, 0.2611, 0.779], ["O", 0.8596, 0.3023, 0.6982], ["Ti", 0.5003, 0.8372, 0.8234], ["Ti", 0.1201, 0.1993, 0.8148], ["O", 0.5782, 0.1454, 0.7428], ["O", 0.3061, 0.6607, 0.6458], ["O", 0.2151, 0.0455, 0.9199], ["O", 0.6284, 0.794, 0.645], ["O", 0.011, 0.564, 0.7947], ["O", 0.3282, 0.1939, 0.6447], ["O", 0.6718, 0.8339, 0.9591], ["O", 0.8549, 0.3853, 0.8312], ["O", 0.8057, 0.4804, 0.7425], ["O", 0.832, 0.8293, 0.9215], ["Ti", 0.6949, 0.1779, 0.9372], ["Ti", 0.2823, 0.6462, 0.6828], ["O", 0.0632, 0.3403, 0.8118], ["O", 0.766, 0.8412, 0.6892], ["O", 0.4847, 0.4928, 0.6506], ["O", 0.4474, 0.0847, 0.6811], ["Ti", 0.9429, 0.3766, 0.7939], ["Ti", 0.7909, 0.6333, 0.7311], ["O", 0.5384, 0.5686, 0.7723], ["O", 0.4551, 0.6707, 0.694], ["O", 0.4904, 0.5015, 0.9587]]}, "definitions": "The barrier for holes is the channel's valence edge less the insulator's, and that for electrons is the insulator's conduction edge less the channel's. By our own rule, the glass's valence edge passes over one filled level for every 20 anions, which in oxides usually puts it 0.2 to 0.7 eV under the highest, and with nitrogen can put it further. Its conduction edge passes over up to as many empty levels that are spread over fewer than ten atoms.", "run_times": ["r²SCAN and HSE06 on the channel's crystal (4 atoms): 11 s on 16 vCPUs (Intel Xeon).", "melt, quench and vibrations of the glass with PET-MAD, 6 runs (104 atoms): 727 to 1,885 s each on 4 vCPUs (AMD EPYC, Intel Xeon).", "r²SCAN relaxation of the glass in the DFT code, 6 runs (104 atoms): 134 to 564 s each on 16 vCPUs (AMD EPYC, Intel Xeon).", "levels of the glass in the DFT code, once with HSE06 and twice with dielectric-dependent PBE0, 6 runs (104 atoms): 383 to 716 s each on 16 vCPUs (AMD EPYC, Intel Xeon).", "melt and quench of the insulator on the channel with PET-MAD, 10 runs (287 atoms): 811 to 1,988 s each on 16 vCPUs (AMD EPYC, Intel Xeon).", "r²SCAN relaxation of the stack in the DFT code, 10 runs (377 atoms): 428 to 2,160 s each on 16 vCPUs (AMD EPYC, Intel Xeon)."]}